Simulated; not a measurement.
{"material": "A free film of monoclinic (P2₁/c) HfO2 with (-111) faces, 2 layers of cations thick, at its crystal's own lattice, with 4 × (H2O taken up) on each face of the cell", "series": ["A free film of monoclinic (P2₁/c) HfO2 with (-111) faces, 2 layers of cations thick, at its crystal's own lattice, with both faces ended alike. What changes is the ending.", "A free film of monoclinic (P2₁/c) HfO2 with (-111) faces, at its crystal's own lattice, with 4 × (H2O taken up) on each face of the cell. What changes is the thickness.", "A free film of a compound in the phase monoclinic (P2₁/c) with (-111) faces, 2 layers of cations thick, at its crystal's own lattice, with 4 × (H2O taken up) on each face of the cell. What changes is the compound.", "A free film of HfO2 with faces that come from the fluorite cube's {111}, 2 layers of cations thick, at its crystal's own lattice, with 4 × (H2O taken up) on each face of the cell. What changes is the phase and its face."], "method": "Plane-wave PAW DFT in VASP 6.6.1, with static nuclei and a 600 eV cutoff, on a neutral periodic film of Hf8O24H16 with 14 Å of vacuum and a dipole correction. It was cut from the crystal's r²SCAN+rVV10 structure (indexed on a cell of 5.087, 5.183 and 5.249 Å at 90.0°, 99.3° and 90.0°), with a face of 6.693 × 7.262 Å at 63.7°. Energies are on a 1×2 k-mesh that is shifted off Γ. Levels are on a 2×2 one with Γ, which can miss a band's edge, and so are HSE06's energies, as differences from r²SCAN+rVV10's. One-shot HSE06 is HSE06's energy and levels on r²SCAN+rVV10's orbitals, without self-consistency. There is no vibrational energy, substrate or electrode. The learned potential PET-MAD, with an electrostatic term of ours, relaxed 772 arrangements of a face on 1 cut of the crystal, with the inside held, and then 48 whole films. It also relaxed 6 starts made from the forms that like films take at another thickness or strain, in a smaller cell or in a like compound. With steps from PET-MAD, r²SCAN+rVV10 relaxed 3 structures, and this is the lowest that keeps the phase. The others ended +0.02 and +0.08 eV from it. No larger cell was searched, and no other phase unless this film or a like one fell into it. Every atom was free, with no symmetry. The other functionals' values are single points on that structure and on its crystal's. By our own marks, a film keeps its phase if at most a twentieth of its middle layers' bonds break, as few are new, and as vectors they lie within 0.42 Å of the crystal's on average. A bond that moves by over 1.2 Å counts as broken.", "known_errors": ["r²SCAN+rVV10's adsorption energies of water, with no vibrations, against 10 heats measured on oxides' powders: 39% off on average (our mark is 25%), and 10 are too large in size; the changes between them are 59% off (mark 50%), and 26 of 33 go the right way. This missed our marks.", "r²SCAN+rVV10's adsorption energies of water and ammonia, with no vibrations, against 6 from thermal desorption off single faces of TiO2 and MgO: 24% off on average (our mark is 25%), and 5 are too large in size; the changes between them are 40% off (mark 50%), and 6 of 6 go the right way. This met our marks.", "r²SCAN+rVV10's surface energies with water, against 7 measured on powders: 62% off on average (our mark is 25%), and 0 are too large in size; the changes between them are 92% off (mark 50%), and 13 of 17 go the right way. This missed our marks.", "The crystals' ionisation energies in HSE06, one-shot or self-consistent, against 9 from photoemission on oxides and GaN: 7% off on average (our mark is 10%), and 3 are too large in size; the changes between them are 71% off (mark 50%), and 24 of 27 go the right way. This missed our marks.", "A search with twice the effort, from another seed, found a lower form, by over 0.02 J/m², in 3 of 34 films with an ending or moved ions that keep their phase. The largest gain was 0.09 J/m², or 8% of their mean surface energy.", "The records give the forms so found, but a film with no such start may have missed as much.", "With hydrogen on the faces, the levels depend on which of several nearly tied arrangements is lowest. In 33 of our first 94 watered films with several forms, those within 0.1 eV of each other differed by over 0.5 eV in the vacuum's step, and by up to 1.9 eV, or 30% of an ionisation energy.", "In PBEsol, Quantum ESPRESSO's energies for each area differ from VASP's by 1.1% on average, in 82 of our bare films.", "On average over the 348 of our bare HfO2 films that had both, one-shot HSE06 differs from self-consistent HSE06 by 0.3% in the energy for each area, +0.05 eV (+0.6%) in the ionisation energy and +0.13 eV (+2.5%) in the gap.", "Another code, our DFT code, with its own PAW files, puts the polar, antipolar and tetragonal crystals' r²SCAN+rVV10 energies over the monoclinic's within 2.1 meV per cation of VASP's, and within 3.5%."], "doubts": ["Some of these results are doubtful; see the notes after them."], "thickness_at_the_crystal's_density_nm": 0.63, "r²SCAN+rVV10_phase": "Of the 34 bonds that its middle has as cut, it has broken 0, and it has made 0 new. As vectors they lie 0.09 Å from the crystal's. The coordination there is 6.7. So it keeps its phase.", "energies": {"about": "The film's energy over that of its crystal and the gases, for the area of its two faces, so it's their mean. The cell takes up 8 H2O, as free molecules at 0 K.", "surface_energy_J_per_m2": {"r²SCAN+rVV10": -0.4, "r²SCAN": -0.422, "PBEsol": -0.514, "LDA": -0.833, "one-shot HSE06": -0.3, "HSE06": -0.308}, "the_compound's_usual_phase": "monoclinic (P2₁/c)", "the_film's_energy_over_that_phase's_crystal_and_the_gases_meV_per_cation": {"r²SCAN+rVV10": -272.1, "r²SCAN": -286.6, "PBEsol": -349.1, "LDA": -566.2, "one-shot HSE06": -204.0, "HSE06": -209.5}, "coverage": "9.18 × (H2O taken up) per nm²", "energy_of_the_change_from_the_bare_film_eV": {"for": "each (H2O taken up)", "r²SCAN+rVV10": -1.263, "r²SCAN": -1.122, "PBEsol": -1.129, "LDA": -1.494, "one-shot HSE06": -0.95, "HSE06": -0.953, "methods_agree_on_the_sign": "yes"}}, "r²SCAN+rVV10_stress": {"about": "The film's stress beyond its crystal's, as the mean of its two faces. It's positive where a face would shrink, and x is along the cell's first axis.", "surface_stress_N_per_m": {"xx": 1.35, "yy": 1.41, "xy": 0.15}}, "levels_eV": {"the_top's_vacuum_over_the_bottom's": {"r²SCAN+rVV10": 0.0, "r²SCAN": 0.0, "PBEsol": 0.0, "LDA": 0.0, "HSE06": 0.0}, "about_the_edges": "Against the vacuum beside each face. The film's own edges are its last filled and first empty levels, wherever in the film they lie. The crystal's edges are those of the bulk, placed by the mean potential at the middle layers' cations, so they leave out surface states and confinement.", "the_film's_own_edges": {"r²SCAN+rVV10": {"top": {"ionisation_energy": 5.48, "electron_affinity": 0.66}, "bottom": {"ionisation_energy": 5.48, "electron_affinity": 0.65}, "gap": 4.82}, "one-shot HSE06": {"top": {"ionisation_energy": 6.23, "electron_affinity": 0.65}, "bottom": {"ionisation_energy": 6.23, "electron_affinity": 0.65}, "gap": 5.58}, "HSE06": {"top": {"ionisation_energy": 6.2, "electron_affinity": 0.71}, "bottom": {"ionisation_energy": 6.2, "electron_affinity": 0.71}, "gap": 5.49}}, "the_crystal's_edges": {"r²SCAN+rVV10": {"top": {"ionisation_energy": 5.36, "electron_affinity": 0.81}, "bottom": {"ionisation_energy": 5.36, "electron_affinity": 0.8}, "gap": 4.56}, "one-shot HSE06": {"top": {"ionisation_energy": 6.1, "electron_affinity": 0.34}, "bottom": {"ionisation_energy": 6.09, "electron_affinity": 0.34}, "gap": 5.75}, "HSE06": {"top": {"ionisation_energy": 6.07, "electron_affinity": 0.42}, "bottom": {"ionisation_energy": 6.07, "electron_affinity": 0.42}, "gap": 5.65}}, "change_in_the_crystal's_ionisation_energy_from_the_bare_film_as_the_faces'_mean": {"r²SCAN+rVV10": -1.73, "one-shot HSE06": -1.73, "HSE06": -1.72, "methods_agree_on_the_sign": "yes"}}, "r²SCAN+rVV10_structure": {"about": "Coordinations are Hoppe's effective ones, with their weighted bond lengths. An anion's charge is Bader's, with its hydrogens'. A face's anions are those down to 1.2 Å under its outer layer of cations.", "space_group_within_0.05_A": "P-1", "its_cut_leaves_two_like_faces": true, "the_crystal": {"coordination": 6.8, "bond_A": 2.125, "bader_charge_e": 2.65, "anions": ["4 O on 3 cations at 2.08 Å, -1.30 e", "4 O on 4 cations at 2.19 Å, -1.35 e"]}, "layers_of_cations_from_the_top": {"coordination": [6.7, 6.7], "bond_A": [2.132, 2.132], "bader_charge_e": [2.66, 2.66]}, "spacings_between_them_A": [3.125], "their_changes_from_the_crystal's_percent": [-0.3], "each_face's_anions_and_any_foreign_ones_inside": {"top": ["4 O on 3 cations at 2.11 Å, -1.31 e", "2 O on 4 cations at 2.17 Å, -1.35 e", "1 OH on 1 cation at 2.15 Å, -0.69 e", "1 OH on 2 cations at 2.18 Å, -0.69 e", "1 OH2 on 0 cations, -0.02 e", "2 OH2 on 1 cation at 2.33 Å, +0.00 e"], "bottom": ["4 O on 3 cations at 2.11 Å, -1.31 e", "2 O on 4 cations at 2.17 Å, -1.35 e", "1 OH on 1 cation at 2.15 Å, -0.69 e", "1 OH on 2 cations at 2.18 Å, -0.69 e", "1 OH2 on 0 cations, -0.02 e", "2 OH2 on 1 cation at 2.33 Å, +0.00 e"]}, "cell_A": [[6.693, 0.0, 0.0], [3.221, 6.509, 0.0], [0.0, 0.0, 25.4]], "fractional_positions": {"H": "0.6894 0.6242 0.7242; 0.8742 0.7663 0.6722; 0.5701 0.7369 0.6720; 0.2094 0.3314 0.6629; 0.3629 0.0949 0.6586; 0.2336 0.8634 0.6543; 0.8489 0.9785 0.6506; 0.6984 0.4087 0.6410; 0.9429 0.5670 0.3591; 0.7923 0.9973 0.3495; 0.4076 0.1124 0.3457; 0.2783 0.8810 0.3415; 0.4319 0.6445 0.3372; 0.0712 0.2388 0.3281; 0.7671 0.2095 0.3279; 0.9519 0.3513 0.2758", "O": "0.7188 0.6360 0.6877; 0.3659 0.2338 0.6611; 0.9553 0.8342 0.6542; 0.3571 0.8888 0.6427; 0.7162 0.3069 0.6144; 0.0656 0.4462 0.5917; 0.6252 0.9695 0.5810; 0.3149 0.6127 0.5720; 0.0395 0.9902 0.5588; 0.7126 0.6312 0.5355; 0.2708 0.1625 0.5263; 0.6331 0.2795 0.5142; 0.0082 0.6963 0.4859; 0.3705 0.8131 0.4738; 0.9287 0.3445 0.4646; 0.6018 0.9855 0.4413; 0.3264 0.3629 0.4281; 0.0161 0.0062 0.4190; 0.5758 0.5294 0.4083; 0.9252 0.6687 0.3857; 0.2841 0.0870 0.3574; 0.6860 0.1416 0.3459; 0.2753 0.7420 0.3390; 0.9225 0.3396 0.3123", "Hf": "0.4263 0.2997 0.5758; 0.9534 0.7486 0.5641; 0.3946 0.8537 0.5588; 0.9182 0.3003 0.5475; 0.7231 0.6753 0.4526; 0.2467 0.1220 0.4413; 0.6879 0.2271 0.4360; 0.2150 0.6759 0.4242"}}, "notes_on_the_results": {"doubts": ["Some of its molecules are on no cation, and can turn at little cost, so its levels and the vacuum's step are those of just one of many nearly tied arrangements."]}, "run_times": ["a search of the faces with the learned potential PET-MAD, 5 runs (24 to 48 atoms): 118 to 654 s each on 16 vCPUs (AMD EPYC, Intel Xeon).", "relaxations with the learned potential PET-MAD, 3 runs (24 to 48 atoms): 33 to 44 s each on 8 vCPUs (AMD EPYC).", "a film's PBEsol single point in Quantum ESPRESSO (24 atoms): 200 s on 8 vCPUs (AMD EPYC).", "a crystal's PBEsol single point in Quantum ESPRESSO (12 atoms): 51 s on 8 vCPUs (Intel Xeon)."]}